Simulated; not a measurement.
{"formula": "Ca2Ni3Cu4", "space_group": "Fmmm", "property": "optical response and colour of a metal", "method": {"name": "r²SCAN", "program": "dft", "known_error": "In our tests on 21 metals, its reflectance near 633 nm missed the measured one by 4 percentage points in the median, but by 19 to 28 in copper, TiN and AuAl₂, and in an earlier test by 38 in VN."}, "notes": ["The spectrum is that of independent particles, without local fields or spin–orbit coupling. The free electrons' damping isn't calculated, but taken as 0.1 eV. The transitions between bands are smeared by 0.1 eV, and their lifetimes, which would smooth peaks and dips, are left out.", "A reflectance is a flat surface's at normal incidence, and the colour is that of its mirror reflection in daylight. They and ε are means over polarisations. The film is free-standing and has that mean ε, and the sunlight is AM1.5G. The sphere is far smaller than the wavelength, and a value for a range is a mean over photon energy.", "r²SCAN puts the filled d bands of Cu too high, so any transitions from them begin too low, in a true metal by some tenths of an eV.", "The lowest plasmon is taken as the first energy at which ε₁ rises through zero with an ε₂ under 2, or under 5 if that zero is sharp. The strongest peak of energy loss can lie far higher. Over 8 eV ε₁ often grazes zero, so the plasmon can be many eV wide, and another zero could have counted. Its energy hasn't been tested against measurement."], "values": {"unscreened_plasma_energy_of_free_electrons_eV": 3.84, "least_unscreened_plasma_energy_over_polarisations_eV": 3.74, "polarisation_of_plasmon_and_onset": "none, as they are those of the mean ε", "lowest_plasmon_eV": 9.46, "interband_onset_eV": null, "reflectance_percent": {"450 nm": 53, "550 nm": 59, "633 nm": 62, "650 nm": 62}, "permittivity_at_633_nm": {"ε1": -7.9, "ε2": 16}, "interband_ε2": {"0.5 eV": 83, "0.75 eV": 55, "1 eV": 36, "1.25 eV": 29, "1.5 eV": 26, "2 eV": 16, "3 eV": 8.3, "5 eV": 6.9}, "plasmonic_quality_−ε1/ε2_at_633_nm": 0.48, "colour_CIELAB": {"L*": 81, "a*": 0, "b*": 6, "C*": 6}, "sunlight_absorbed_by_an_opaque_piece_percent": 38, "daylight_through_a_10_nm_film_percent": 30, "width_of_hyperbolic_range_eV": 0.0, "absorption_of_a_small_sphere_in_water_um2_per_um3": {"400 to 700 nm": 22, "700 to 1350 nm": 4.9}, "mean_interband_ε2_from_800_to_2500_nm": 43}, "structure": {"cell": {"a": 4.814, "b": 8.794, "c": 12.431}, "sites": [["Ca", "8i", 0, 0, 0.3683], ["Ni", "4a", 0, 0, 0], ["Ni", "8e", 0.25, 0.25, 0], ["Cu", "16m", 0, 0.181, 0.1647]], "relaxed_in": "r²SCAN", "starting_structure": "a calculated one from the Alexandria database"}, "ground_state": {"method": "r²SCAN", "program": "dft", "energy_above_hull_meV_per_atom": 44, "magnetic_order": "none"}, "notes_on_the_results": {"notes": ["The free electrons' plasma energy is 3.84 eV (4.0 along a, 3.7 along b and 3.7 along c). With the transitions between bands, the lowest plasmon lies at 9.46 eV, where the mean ε₁ rises through zero and ε₂, with the free electrons' part, is 1.7.", "Up to 8 eV, the mean ε₂ of the transitions between bands has a local peak of 84 at 0.5 eV. It is already over 1 at 0.3 eV, the lowest energy that is looked at, so no onset is given. A clear window, in which it stays under 1 just above the plasmon, is looked for only where the plasmon lies under 5 eV.", "At 633 nm, by axis, ε is −6.2 + 15i along a, −4.6 + 17i along b and −13 + 17i along c. Depending on the polarisation, it reflects 59% along a, 57% along b and 69% along c, a contrast of 12 points.", "The absorption of a small sphere of it in water has no strong, clear peak between 0.5 and 5 eV, but rises to 77 μm² per μm³ by 5 eV. The sphere's plasmon needs ε₁ near −3.5 and a small ε₂.", "From 3.59 eV to 4.17 eV, ε₁ is negative for one polarisation and positive for another, and that is the widest of several such stretches. But to count as hyperbolic it has to be larger in size than ε₂ in both, and no such range is 0.05 eV wide. Within that stretch it comes nearest at 3.84 eV, where ε is 0.29 + 7.6i along a, −1.1 + 8.3i along b and −2.0 + 6.2i along c."]}, "run_times": {"this_property": ["r²SCAN single point with independent-particle optics (9 atoms, 480 k-points, 240-point k-mesh for the optics, 142 bands, k·p interpolation between the k-points): 1.8 min on 4 vCPUs (AMD EPYC)."]}}